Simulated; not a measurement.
{"formula": "AlF3", "space_group": "Pm-3m", "property": "Raman spectrum", "method": {"name": "harmonic modes at Γ, from force constants and Born charges by perturbation theory in r²SCAN", "program": "The DFT code, with our own scripts for the modes and their symmetries", "known_error": "In our tests on 40 insulators, half of 110 measured Raman lines were met within 1.4%, and nine in ten within 7%."}, "notes": ["The remaining notes are on the crystal's structure and ground state.", "A real form can lie above another if it is made at high pressure or temperature. DFT can also misrank two forms, as r²SCAN puts rutile above anatase, and hcp Co above bcc.", "The gap of a halide in r²SCAN is typically 25 to 35% too narrow, by our tests."], "caution": "Some of these results are doubtful; see the notes after them.", "structure": {"cell": {"a": 3.596}, "sites": [["Al", "1a", 0, 0, 0], ["F", "3d", 0.5, 0, 0]], "relaxed_in": "r²SCAN", "starting_structure": "a calculated one from the Materials Project"}, "values": {"lines_allowed_by_symmetry": 0, "strongest_line_cm-1": null, "strongest_line_percent_of_area": null, "strongest_line_efficiency_1e-9_per_cm_per_sr": 0, "total_efficiency_1e-9_per_cm_per_sr": 0, "lines": [], "optical_modes_by_where_symmetry_allows_them": {"infrared": "2T1u", "neither Raman nor infrared": "T2u"}, "mean_electronic_permittivity": 1.85}, "ground_state": {"method": "r²SCAN", "program": "dft", "energy_above_hull_meV_per_atom": 10, "magnetic_order": "none"}, "notes_on_the_results": {"notes": ["There is no first-order Raman line. Weaker scattering by pairs of phonons isn't calculated.", "Its harmonic spectrum, by frozen waves, has a mode of 62i cm⁻¹ at R, so the crystal may distort at 0 K, and all of this is for the undistorted structure.", "The remaining notes are on the crystal's structure and ground state.", "The crystal's relaxation began in space group P321 with 12 atoms in the primitive cell, and ended within 0.03 Å of the higher symmetry of space group Pm-3m.", "The crystal lies 10 meV per atom above another structure of this formula, a measured one (COD 1000467) in space group R-3c."]}, "run_times": {"this_property": ["r²SCAN DFPT Γ-point phonons, permittivity and Born charges with their ground state (4 atoms, 256 k-points, further k-points of its own for the field's response): 6 s on 4 vCPUs (AMD EPYC)."]}}